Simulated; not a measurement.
{"material": "amorphous SiO₂/largely crystalline HfO₂ with an oxide layer of 75% Mg and 25% Pr", "family": "dipole layers between amorphous silica and largely crystalline hafnia", "design": {"dopant": "Mg", "codopant": "Pr", "share": 25}, "added_cations_1e14_per_cm2": {"Mg": 5.44, "Pr": 1.81}, "method": "Learned potentials made this structure. NEP89 quenched the two films, and PET-MAD relaxed them, and then, with every mass set to 25 u, melted the middle of the stack at 5000 K, held it at 3200 K for 4.5 ps, cooled it to 1400 K in 9 ps and then to 100 K, and relaxed it. r²SCAN in our DFT code at 500 eV (PAW, Γ point, dipole correction) then relaxed it for up to 12 steps, towards 0.12 eV/Å. Atoms tagged 0 stayed where the potentials put them, and those tagged 2 moved as one body. The undoped stacks' and crystalline oxides' values were calculated beforehand in our DFT code, with the same PAW files. A threshold shift is the vacuum step of a blank, which is the same stack with a layer of HfO₂, less this stack's. The learned potential is poor for open 4f shells, so it melted La in place of Pr, and only the DFT relaxation tells the two apart. There Pr is trivalent, with its 4f electrons held in the core, so their levels are left out of the gap.", "check_against_measurements": "This method missed its check: for six elements, differences between mean shifts were 0.32 V off, where 0.25 was allowed and predicting no change gives 0.44. That supports a large change's direction, and not its size. The other quantities are unchecked. No measured shift was compared for Pr.", "limits": "There is no silicon channel, gate metal or fixed charge, and the layer was put at the interface by hand. The potentials have no explicit long-range electrostatics. PET-MAD's energies favour large dipoles more than r²SCAN's do, so it probably exaggerates differences between layers. The slab's free faces can set its gap. The melt's height is fixed by an assumed volume for each oxide, which the added thickness mostly repeats.", "note": "This is one small glass. Its step scatters from glass to glass by 0.6 to 1.2 V, depending on the layer, so only the mean of many is a prediction. A state's shares are as our DFT code divides it among the atoms, and another division would give other shares.", "caution": "Some of these results are doubtful; see the notes after them.", "zero_of_the_shifts": "The blank only adds HfO₂ to HfO₂, which should shift nothing, yet its vacuum step lies 0.26 ± 0.05 V from that of the stack with no layer, for an unknown cause. So the zero of these shifts is unsure by about that much, and those from the blank were mostly more negative than the measured ones.", "threshold_shift_of_all_cells_V": {"mean": -0.412, "standard_error": 0.072, "cells": 128, "mean_from_the_stack_with_no_layer": -0.147}, "r2SCAN": {"vacuum_step_hafnia_less_silica_eV": -0.386, "slab_gap_eV": 4.462, "highest_filled_state_shares": {"O": 0.95, "Si": 0.0, "Hf": 0.05, "Mg": 0.0, "Pr": 0.0}, "lowest_empty_state_shares": {"O": 0.41, "Si": 0.01, "Hf": 0.57, "Mg": 0.01, "Pr": 0.01}, "threshold_shift_V": -0.068, "largest_force_left_eV_per_angstrom": 0.103, "dopants": {"Mg": {"effective_coordination_number": 4.28, "oxygen_bond_angstrom": 2.021, "share_of_its_oxygens_on_Si": 0.65, "share_of_its_oxygens_on_Hf": 0.52}, "Pr": {"effective_coordination_number": 5.42, "oxygen_bond_angstrom": 2.443, "share_of_its_oxygens_on_Si": 0.5, "share_of_its_oxygens_on_Hf": 0.6}}, "Si_O_Si_bridges": 37, "oxygens_on_one_Si": 22, "O_O_bonds": 0}, "structure_from_the_learned_potentials": {"cell_angstrom": [10.5, 10.5, 29.0], "elements": "O O Si Si Si O O O Si O O Si O O Si O Si O Si Si O O O O O Si O Si O O O O Si O Si Si O O Si O O O O Si O O O O O O Si O O Si O O O O O O Si O Si O Si Si O O O Si Si O O O O O O O Hf O O Hf O Hf O Hf Hf O Hf O Hf Hf O O Hf O O O Hf O O O O O O Hf O O Hf O O Hf O O Hf O Hf O Hf O Hf Hf Hf O Hf O Hf O O O Hf O O O O O O O O O Hf O O Hf Mg Pr O Mg O O Mg Mg O O Mg O O O O Pr Mg", "tags": "11100011100110011011101000011110000000100010011110101111001111101011100022111121112122111221121122212221122111211111211112212211121212112211111211111111111111111", "positions_angstrom": [[4.675, 8.881, 10.654], [0.146, 0.972, 9.875], [1.553, 6.588, 11.415], [5.177, 0.056, 7.107], [10.236, 8.836, 7.493], [8.065, 0.122, 8.806], [9.784, 2.982, 12.607], [1.812, 2.693, 10.412], [4.791, 2.286, 11.779], [1.141, 4.42, 7.887], [4.697, 5.555, 5.926], [2.106, 5.169, 13.834], [7.319, 1.014, 13.793], [2.021, 5.082, 5.522], [1.091, 3.98, 6.32], [9.5, 5.519, 13.754], [3.99, 8.38, 12.056], [6.965, 6.523, 7.07], [9.387, 10.432, 9.781], [4.903, 4.646, 9.753], [1.209, 6.273, 9.844], [5.476, 10.496, 8.67], [8.007, 6.606, 9.516], [4.266, 1.364, 6.708], [8.49, 2.088, 7.077], [3.159, 6.142, 6.052], [2.283, 10.496, 5.736], [4.616, 10.407, 10.118], [0.648, 7.705, 12.122], [3.326, 4.95, 9.629], [5.787, 5.666, 10.785], [9.384, 10.019, 6.697], [2.674, 8.983, 6.25], [4.204, 9.258, 6.828], [2.622, 1.268, 6.72], [8.585, 3.684, 6.734], [8.774, 4.814, 7.914], [2.877, 6.382, 7.64], [1.754, 1.214, 9.781], [6.706, 0.15, 6.501], [2.934, 7.616, 5.368], [1.292, 8.655, 7.082], [4.043, 0.098, 15.682], [8.154, 0.487, 7.228], [1.854, 2.555, 6.142], [8.795, 10.479, 11.267], [4.924, 3.202, 10.443], [5.139, 7.752, 13.031], [5.693, 2.491, 15.418], [9.471, 7.399, 7.3], [6.672, 2.479, 14.137], [7.084, 4.106, 6.143], [7.75, 7.235, 12.081], [8.817, 4.298, 13.008], [5.328, 0.838, 11.263], [3.152, 6.991, 11.629], [10.009, 3.853, 5.887], [5.543, 4.683, 8.29], [3.181, 9.433, 12.9], [7.838, 3.605, 14.141], [7.493, 6.129, 10.99], [2.554, 9.842, 17.685], [2.519, 10.321, 16.111], [2.164, 1.002, 8.28], [5.444, 6.754, 16.405], [2.068, 5.464, 8.703], [9.526, 1.98, 19.867], [3.009, 0.296, 10.338], [3.379, 2.286, 12.553], [8.352, 6.4, 7.932], [6.032, 5.204, 6.816], [10.206, 9.215, 9.074], [9.408, 3.264, 21.987], [1.902, 10.124, 21.368], [1.868, 1.303, 16.215], [4.604, 1.338, 19.974], [4.693, 5.369, 16.158], [7.772, 9.727, 16.173], [3.345, 8.524, 21.817], [7.688, 4.257, 19.986], [7.3, 1.396, 18.153], [8.002, 9.96, 18.16], [9.987, 8.608, 23.632], [5.853, 3.673, 20.705], [1.933, 1.529, 23.293], [3.114, 1.488, 21.63], [0.571, 2.637, 15.894], [4.945, 5.609, 20.758], [8.338, 3.136, 18.474], [4.162, 3.306, 21.783], [8.72, 1.345, 21.782], [1.364, 9.864, 19.409], [10.206, 4.924, 20.033], [6.844, 4.68, 22.528], [5.916, 10.468, 20.772], [1.498, 5.123, 12.258], [9.799, 6.958, 21.746], [7.246, 7.671, 23.558], [5.97, 6.544, 22.606], [10.483, 6.121, 17.536], [9.913, 10.099, 21.492], [1.538, 3.48, 21.494], [2.014, 8.576, 23.447], [6.857, 1.898, 21.094], [5.635, 9.434, 18.791], [0.659, 6.85, 23.207], [1.756, 6.74, 21.508], [1.913, 1.498, 19.756], [3.792, 4.992, 18.071], [2.369, 4.742, 19.562], [1.926, 4.955, 23.516], [1.444, 2.716, 12.329], [9.764, 7.724, 15.61], [3.686, 4.849, 13.658], [9.243, 0.881, 12.958], [2.52, 6.723, 17.828], [8.753, 5.168, 21.748], [1.486, 3.693, 14.366], [0.725, 3.127, 19.65], [4.605, 8.103, 16.152], [0.932, 6.412, 19.281], [3.056, 5.101, 21.808], [0.545, 3.312, 23.188], [3.173, 3.48, 16.957], [8.416, 8.467, 22.153], [9.929, 1.347, 23.475], [6.444, 7.603, 19.547], [1.782, 6.428, 14.668], [5.242, 3.704, 18.762], [7.412, 10.261, 22.151], [9.764, 9.73, 15.698], [9.949, 5.138, 23.528], [9.835, 1.332, 15.123], [5.43, 8.316, 21.37], [7.466, 6.794, 21.101], [3.007, 8.59, 19.848], [3.975, 6.691, 22.868], [4.341, 10.448, 22.055], [9.949, 10.185, 17.742], [7.71, 9.241, 20.055], [8.627, 6.395, 16.71], [9.645, 9.517, 13.663], [10.41, 3.104, 17.709], [0.721, 10.197, 23.081], [4.839, 5.907, 12.567], [5.784, 9.405, 14.602], [7.913, 7.624, 18.125], [9.402, 7.408, 13.17], [5.816, 2.96, 12.83], [0.312, 8.26, 19.411], [3.837, 8.35, 18.049], [4.203, 3.759, 15.203], [6.861, 6.895, 15.672], [1.44, 9.36, 15.349], [1.184, 7.152, 16.27], [8.126, 4.505, 17.091], [5.305, 6.68, 18.111], [8.098, 4.705, 11.574], [0.829, 0.889, 12.717], [4.72, 1.62, 17.691], [1.28, 9.413, 13.154]]}, "structure_after_r2SCAN": {"cell_angstrom": [10.5, 10.5, 29.0], "elements": "O O Si Si Si O O O Si O O Si O O Si O Si O Si Si O O O O O Si O Si O O O O Si O Si Si O O Si O O O O Si O O O O O O Si O O Si O O O O O O Si O Si O Si Si O O O Si Si O O O O O O O Hf O O Hf O Hf O Hf Hf O Hf O Hf Hf O O Hf O O O Hf O O O O O O Hf O O Hf O O Hf O O Hf O Hf O Hf O Hf Hf Hf O Hf O Hf O O O Hf O O O O O O O O O Hf O O Hf Mg Pr O Mg O O Mg Mg O O Mg O O O O Pr Mg", "tags": "11100011100110011011101000011110000000100010011110101111001111101011100022111121112122111221121122212221122111211111211112212211121212112211111211111111111111111", "positions_angstrom": [[4.72, 8.83, 10.601], [0.146, 0.978, 9.86], [1.635, 6.536, 11.419], [5.177, 0.056, 7.107], [10.236, 8.836, 7.493], [8.065, 0.122, 8.806], [9.879, 2.906, 12.536], [1.873, 2.653, 10.402], [4.852, 2.241, 11.759], [1.141, 4.42, 7.887], [4.697, 5.555, 5.926], [2.235, 5.095, 13.786], [7.4, 0.912, 13.744], [2.021, 5.082, 5.522], [1.091, 3.98, 6.32], [9.612, 5.416, 13.702], [4.071, 8.331, 12.019], [6.965, 6.523, 7.07], [9.39, 10.43, 9.774], [4.915, 4.629, 9.756], [1.232, 6.264, 9.851], [5.476, 10.496, 8.67], [8.031, 6.599, 9.515], [4.266, 1.364, 6.708], [8.49, 2.088, 7.077], [3.159, 6.142, 6.052], [2.283, 10.496, 5.736], [4.623, 10.364, 10.105], [0.73, 7.639, 12.131], [3.337, 4.931, 9.611], [5.846, 5.615, 10.778], [9.384, 10.019, 6.697], [2.674, 8.983, 6.25], [4.204, 9.258, 6.828], [2.622, 1.268, 6.72], [8.585, 3.684, 6.734], [8.774, 4.814, 7.914], [2.877, 6.382, 7.64], [1.767, 1.175, 9.784], [6.706, 0.15, 6.501], [2.934, 7.616, 5.368], [1.292, 8.655, 7.082], [4.195, 0.026, 15.607], [8.154, 0.487, 7.228], [1.854, 2.555, 6.142], [8.814, 10.425, 11.257], [4.941, 3.18, 10.437], [5.248, 7.736, 12.973], [5.837, 2.398, 15.392], [9.471, 7.399, 7.3], [6.778, 2.384, 14.091], [7.084, 4.106, 6.143], [7.83, 7.13, 12.106], [8.917, 4.214, 12.942], [5.361, 0.796, 11.223], [3.235, 6.94, 11.612], [10.009, 3.853, 5.887], [5.543, 4.683, 8.29], [3.271, 9.394, 12.855], [7.941, 3.507, 14.068], [7.555, 6.063, 10.982], [2.725, 9.754, 17.597], [2.667, 10.241, 16.031], [2.164, 1.002, 8.28], [5.599, 6.634, 16.306], [2.068, 5.464, 8.703], [9.702, 1.841, 19.757], [3.012, 0.224, 10.314], [3.458, 2.208, 12.555], [8.352, 6.4, 7.932], [6.032, 5.204, 6.816], [10.206, 9.215, 9.074], [9.6, 3.118, 21.884], [2.094, 9.979, 21.265], [1.983, 1.206, 16.092], [4.796, 1.22, 19.901], [4.835, 5.256, 16.056], [7.9, 9.601, 16.07], [3.536, 8.379, 21.714], [7.882, 4.109, 19.891], [7.43, 1.264, 18.044], [8.134, 9.813, 18.064], [10.178, 8.462, 23.528], [6.047, 3.525, 20.614], [2.124, 1.384, 23.19], [3.305, 1.342, 21.527], [0.687, 2.538, 15.811], [5.136, 5.471, 20.648], [8.506, 2.994, 18.376], [4.354, 3.161, 21.68], [8.911, 1.2, 21.679], [1.537, 9.742, 19.325], [10.409, 4.79, 19.946], [7.035, 4.535, 22.424], [6.102, 10.336, 20.681], [1.603, 5.059, 12.223], [9.99, 6.812, 21.643], [7.437, 7.525, 23.455], [6.162, 6.399, 22.503], [10.637, 6.04, 17.459], [10.105, 9.954, 21.388], [1.729, 3.334, 21.39], [2.205, 8.43, 23.344], [7.046, 1.755, 21.011], [5.819, 9.308, 18.685], [0.851, 6.705, 23.104], [1.948, 6.594, 21.405], [2.087, 1.364, 19.662], [3.989, 4.858, 17.997], [2.561, 4.611, 19.472], [2.117, 4.81, 23.413], [1.533, 2.643, 12.313], [9.904, 7.615, 15.494], [3.809, 4.761, 13.596], [9.336, 0.817, 12.929], [2.7, 6.595, 17.75], [8.944, 5.022, 21.645], [1.604, 3.625, 14.321], [0.908, 2.994, 19.555], [4.766, 7.992, 16.073], [1.129, 6.291, 19.198], [3.248, 4.955, 21.704], [0.736, 3.167, 23.084], [3.362, 3.332, 16.906], [8.607, 8.322, 22.05], [10.12, 1.202, 23.372], [6.61, 7.463, 19.454], [1.929, 6.36, 14.611], [5.461, 3.583, 18.664], [7.604, 10.115, 22.048], [9.902, 9.618, 15.626], [10.141, 4.993, 23.425], [9.939, 1.236, 15.061], [5.621, 8.17, 21.266], [7.655, 6.655, 20.995], [3.192, 8.453, 19.747], [4.166, 6.546, 22.765], [4.532, 10.303, 21.952], [10.08, 10.051, 17.652], [7.888, 9.098, 19.958], [8.792, 6.272, 16.614], [9.743, 9.45, 13.6], [10.578, 2.989, 17.623], [0.912, 10.052, 22.978], [4.984, 5.875, 12.593], [5.921, 9.325, 14.56], [8.07, 7.498, 18.02], [9.502, 7.321, 13.179], [5.9, 2.88, 12.806], [0.498, 8.134, 19.315], [4.008, 8.239, 17.952], [4.32, 3.634, 15.135], [7.015, 6.763, 15.567], [1.579, 9.274, 15.284], [1.347, 7.072, 16.218], [8.312, 4.378, 17.0], [5.485, 6.55, 18.009], [8.183, 4.632, 11.516], [0.922, 0.813, 12.651], [4.926, 1.506, 17.599], [1.373, 9.347, 13.104]]}, "notes_on_the_results": {"known_limit": "Where our DFT code holds a lanthanide's 4f shell in the core, it uses pslibrary's PAW files with an added f projector. That projector was set by agreement with VASP, so a repeat in VASP isn't wholly independent. "}, "run_times": ["melt and quench of 2 cells with the learned potential PET-MAD, 64 runs (161 atoms): 2,188 to 4,863 s each on 4 vCPUs (AMD EPYC, Intel Xeon).", "r²SCAN relaxation in our DFT code, 128 runs (161 atoms): 121 to 919 s each on 16 vCPUs (AMD EPYC, Intel Xeon).", "HSE06 single point in our DFT code, 4 runs (161 atoms): 596 to 662 s each on 16 vCPUs (AMD EPYC)."]}